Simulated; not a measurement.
{"formula": "Gd3UO4Br4", "space_group": "Amm2", "property": "Bader charges", "method": {"name": "r²SCAN+rVV10, with Bader's analysis of the density", "program": "our DFT code", "known_error": "In our tests on over 100 crystals, our DFT code's and VASP's mean charges of an element differed by 0.01 e in the median, and by about 0.3 e at most, in perchlorates, where our DFT code's match a calculation with all the electrons."}, "notes": ["A Bader charge is not an oxidation state: in a salt it's usually smaller, and in an alloy it also counts how the atoms share the space.", "Our own script averages the atoms' charges, and gives any maximum of the density on a bond between two like atoms of a non-metal or metalloid to those atoms.", "The values leave out spin–orbit coupling.", "The remaining notes are on the crystal's structure and ground state.", "A partly filled 5f shell has several states in r²SCAN, and a calculation can end in one that is up to 0.1 eV per atom above the lowest, with another gap and another ranking of the magnetic orders.", "The ground state's moments on uranium are the spins alone, without the orbital moments that spin–orbit coupling brings. The real moments on uranium, and their order, may be quite different, or they may vanish.", "r²SCAN puts the filled 5f levels of uranium too high and the empty ones too low, so the real gap may be much wider than r²SCAN's, as it was by 1.5 to 2 eV in our tests of three dioxides.", "r²SCAN+rVV10 can choose the wrong magnetic order, or give one to a crystal that really has none."], "structure": {"cell": {"a": 3.917, "b": 7.865, "c": 15.756}, "sites": [["Gd", "2a", 0, 0, 0], ["Gd", "4e", 0.5, 0.2514, 0.1439], ["U", "2a", 0, 0, 0.4881], ["O", "2b", 0.5, 0, 0.0729], ["O", "2b", 0.5, 0, 0.57], ["O", "4d", 0, 0.2509, 0.5713], ["Br", "2a", 0, 0, 0.2463], ["Br", "2a", 0, 0, 0.7421], ["Br", "4e", 0.5, 0.2398, 0.8969]], "relaxed_in": "r²SCAN+rVV10", "starting_structure": "a calculated one, made by putting other elements into a structure from the Materials Project or the Crystallography Open Database and relaxing it with the learned potential PET-OMat"}, "values": {"mean_charges_e": {"Gd": 2.1, "U": 2.12, "O": -1.35, "Br": -0.75}, "mean_basin_volumes_Å3": {"Gd": 15.6, "U": 19.9, "O": 12.1, "Br": 31.9}}, "ground_state": {"method": "r²SCAN+rVV10", "program": "our DFT code", "energy_above_hull_meV_per_atom": 10, "magnetic_order": "antiferromagnetic"}, "notes_on_the_results": {"notes": ["The remaining notes are on the crystal's structure and ground state.", "In rougher runs, whose k-points may differ, another magnetic order lies only 3.2 meV per Gd or U atom above the one that is given, and has a gap in r²SCAN+rVV10 that is about 0.5 eV narrower."]}, "run_times": {"this_property": ["Our DFT code, r²SCAN+rVV10 single point with Bader charges (24 atoms, 96 k-points, spin-polarised): 14 min on 16 vCPUs (Intel Xeon)."]}}